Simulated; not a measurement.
{"title": "Selective deposition: binding and first reactions of Mo(NMe₂)₄ [tetrakis(dimethylamido)molybdenum] on amorphous Ta₂O₅ with 4.7 OH per nm²", "notation": "A star marks what is bound to the surface. NMe₂ is dimethylamido.", "series": [{"series": "Selective deposition: Mo(NMe₂)₄ [tetrakis(dimethylamido)molybdenum] on each surface", "what_changes": "the surface"}, {"series": "Selective deposition: each precursor on amorphous Ta₂O₅ with 4.7 OH per nm²", "what_changes": "the precursor"}], "method": {"slab": "The slab was cut from a glass that the learned potential PET-MAD-S 1.6 quenched from the melt, and that r²SCAN+rVV10 relaxed to zero stress. Its lower part is held, and carries three split water molecules. That potential placed the water, and annealed the slab, and r²SCAN+rVV10 then chose among several forms. For this record DFT relaxed all but the 49 held atoms of the slab's 102 (Ta₂₄H₁₂O₆₆), in a periodic cell of 11.13 by 11.42 Å at 92° (1.27 nm²) that is 35 Å high.", "dft": "Plane-wave PAW DFT, with a cutoff of 540 eV (around which the plane waves fade out), the Γ point alone, Gaussian smearing of 0.01 eV and a dipole correction. Each gas is one molecule in a box, at the same cutoff. Structures were converged on r²SCAN+rVV10's own forces, to 0.03 eV/Å unless a doubt says otherwise, by our optimiser, in which a learned potential only chooses the next point. Each energy is then a single point with a search for lower electronic states, magnetic ones included. The values in HSE06-D3(BJ), optB88-vdW, rev-vdW-DF2 and ωB97M-V are such single points on r²SCAN+rVV10's structures, and not those methods' own minima or saddles. ωB97M-V was run only where r²SCAN+rVV10 gives the slab a gap of over 1.2 eV in all the states concerned.", "search_for_poses": "Poses of the whole molecule were proposed by the learned potential PET-MAD-S 1.6.0 and another learned potential, from 480 starts and by brief heating. DFT relaxed 13 of the lowest. The bound state is the lowest that stayed whole, of those and of the reactions' own starts, and a lower one may exist.", "search_for_reactions": "The sorts of reaction were chosen by rule, from the molecule's groups and the face's sites. Each was searched with the potential PET-MAD (PET-MAD-S 1.6, learned from r²SCAN without spin), with D3(BJ) added, from many docked starts at a few sites of each kind and from the lowest poses, by climbing from half-made bonds and by driving them. A second search with a learned potential proposed further paths. DFT followed the likeliest paths of the likeliest sorts, going by their tops and by how firmly their products are held. A product is its own path's, and a lower one may lie at another site. No barrier was searched for between the gas, the bound state and a path's own start. A lower path, or another reaction altogether, may exist.", "warnings": "The optimiser's points go through the program's interface for dynamics, which can warn of a trajectory's energy whenever the search jumps to an unrelated structure. A real change of electronic state at a given structure shows against its single point, and is then listed as a doubt.", "states": "All of these are r²SCAN+rVV10's, unless a key names another method. An atom's number is its place in the cell, and a bonded neighbour is any atom within about 1.3 times the sum of the covalent radii, which at a saddle can be a mere contact. Energies count from the surface before the step, with any arriving gas far away. An imaginary wavenumber is from DFT's curvature along a direction that the optimiser's model gave, so its size is a lower limit. A slab's gap and edges are those of the whole thin slab at its k-points, surface states and underside included, so they aren't the material's own. Where a molecule has no bound empty level, its LUMO is a state of its box. The dipole is the whole cell's, and is positive where its positive end is on top. Positions are those of the molecule and the atoms that hold it, with the vacuum along +z."}, "known_errors": ["This method's transition states missed our check against measurements: r²SCAN+rVV10 put 18 of 19, mostly of small molecules on silicon and metals, lower against the gas than experiments do, and was off by 0.38 eV on average (76% of their mean size, or 3.7 decades in a rate at 250 °C), and rev-vdW-DF2 by 0.30 eV (59%). A second check judged r²SCAN+rVV10's mean errors by pass marks that we fixed beforehand. Its measurements are mostly of small molecules, and its desorptions mostly of weakly bound ones, near 200 K. The 55 free-energy barriers to desorption from metals were 22% off, mostly too high, which passes, but is no better than guessing one value for all (rev-vdW-DF2 was 30% off, mostly too low, and misses). Without Au and Ag r²SCAN+rVV10's error is 32%, which would miss. The 31 on bare oxides and graphite were 18% off, which passes (rev-vdW-DF2 was 29% off, and misses). The 20 prefactors of desorption were 1.5 decades off, mostly too high, which only just passes, but is no better than guessing one value for all. The 16 free-energy barriers to a first reaction on metals were 26% off, mostly too low, which misses (rev-vdW-DF2 was 26% off, mostly too low, and misses). The 14 free-energy barriers to a layer's decomposition on metals were 51% off, mostly too high, which misses, and is no better than guessing one value for all (rev-vdW-DF2 was 50% off, and misses). The worst was four times too high, in a perfect layer that left its fragments no free site, and 3 more layers gave no value. The 10 chances that a precursor reacts at a collision were 4.2 decades off, too high in 8, which misses, and is no better than guessing one value for all (rev-vdW-DF2 was 4.0 decades off, too high in 8, and misses). About half of those references are our estimates from the dose that saturates a face, whereas the calculation is for its best site. The 12 chances that H₂ or CH₄ reacts at a collision with a metal were 1.6 decades off, too high in 12, which passes (rev-vdW-DF2 was 1.0 decades off, too high in 10, and passes). The 43 full layers' densities were 27% off, which misses. On metals the outcome was right for 42 of 43 molecules that react on heating, and 18 of 27 that leave whole, which misses. Another 5 of its slowest cases hadn't ended. No rate was checked for a precursor of Mo, Ru or Hf, on a native oxide, or for any precursor on a layer.", "In r²SCAN+rVV10, 39 bound states moved by 0.02 eV on average (1% of the binding), and by 0.2 eV at most. The tops of 34 fastest reactions moved by 0.11 eV (11% of the barrier): four were lower by 0.1 to 0.5 eV, and three were higher, the worst by 0.8 and 1.2 eV. Once a slower reaction's top fell by 0.5 eV, which made it the fastest. Both searches share their potentials and their rules for sites, so they can miss the same path.", "Outside the rates, energies are electronic ones, extrapolated to no smearing, with no zero-point, thermal or entropy terms and no spin–orbit coupling. They hold for this slab and coverage, and the slab's size wasn't varied for this case.", "The face is one ideal slab, without steps, defects or impurities other than any that its description names, and it carries one such molecule in each cell.", "These are calculated steps on ideal slabs, and no forecast of whether or where a film grows, even where the methods agree. A rule that we built on such steps called 22 of 50 published cases of selective deposition rightly (44%), where always saying “no selectivity” gets 25.", "The Ta₂O₅ slab isn't in its lowest form. The values here count from the slab as it was prepared, unless they say otherwise."], "doubts": ["This is one patch of 1.3 nm² of one glass, whose sites differ from each other and from other patches'."], "binding": {"value": {"quantity": "adsorption energy, which is negative where it binds. With its sign turned it's the barrier to desorption, if none lies in the way of adsorption", "eV": {"r²SCAN+rVV10": -2.13, "HSE06-D3(BJ)": -1.84, "optB88-vdW": -2.32, "rev-vdW-DF2": -1.93, "ωB97M-V": -1.84}, "agreement": "The slab's 5 methods with dispersion agree on the sign, and span 0.48 eV, or 23% of r²SCAN+rVV10's value."}, "relaxed_poses_above_the_lowest_in_r²SCAN+rVV10_eV": "0.00, 0.00, 0.07, 0.27 (it reacted), 0.34 (it reacted), 0.69 (it reacted), 0.71, 0.74, 1.09, 1.45, 1.45, 1.59, 1.61. These are the relaxations' own energies, before any search for a lower magnetic state.", "held_by": "1 bond between its N and the face's Ta and 1 bond between its Mo and the face's O", "shortest_distances_Å": {"its N to the face's Ta": 2.21, "its Mo to the face's O": 2.13}, "its_most_stretched_bond": "Mo–N, by 15%", "states": {"the surface alone": {"bonded_neighbours_Å": {"Ta72": "O56 1.88, O82 1.89, O68 1.90, O66 1.91, O63 2.05"}, "bader_charges_e": {"Ta72": 2.99}, "gap_eV": {"r²SCAN+rVV10": 3.77, "HSE06-D3(BJ)": 4.87}, "band_edges_from_the_vacuum_eV": {"r²SCAN+rVV10": {"highest_filled": -6.63, "lowest_empty": -2.87}, "HSE06-D3(BJ)": {"highest_filled": -7.41, "lowest_empty": -2.54}}, "dipole_e_Å": 0.37}, "the free molecule": {"bonded_neighbours_Å": {"Mo103": "N105 1.94, N132 1.94, N123 1.94, N114 1.94", "N132": "C131 1.45, C133 1.45, Mo103 1.94"}, "bader_charges_e": {"Mo103": 1.87, "N132": -1.13}, "homo_lumo_gap_eV": {"r²SCAN+rVV10": 1.8, "HSE06-D3(BJ)": 2.91}}, "the bound molecule": {"bonded_neighbours_Å": {"Ta72": "O56 1.91, O68 1.98, O66 1.98, O82 2.01, O63 2.08, N132 2.21", "Mo103": "N123 1.93, N105 1.95, N114 1.95, N132 2.23, O82 2.13", "N132": "C131 1.46, C133 1.46, Ta72 2.21, Mo103 2.23"}, "bader_charges_e": {"Ta72": 2.84, "Mo103": 1.94, "N132": -1.24, "sum over the atoms from the gas": 0.43}, "gap_eV": {"r²SCAN+rVV10": 1.84, "HSE06-D3(BJ)": 2.87}, "dipole_e_Å": 1.08}}, "vibrations": {"method": "r²SCAN+rVV10, harmonic, with imaginary wavenumbers written as negative", "moving_atoms": "C8H25MoN4O", "zero_point_energy_less_the_reactants_eV": 0.2, "wavenumbers_per_cm": [3645, 3164, 3129, 3128, 3126, 3124, 3122, 3109, 3098, 3042, 3030, 3022, 3017, 3010, 3008, 3003, 3002, 2976, 2971, 2970, 2967, 2962, 2960, 2952, 2951, 1502, 1500, 1497, 1494, 1491, 1491, 1487, 1483, 1480, 1474, 1473, 1471, 1469, 1467, 1467, 1457, 1448, 1441, 1440, 1436, 1421, 1415, 1414, 1410, 1261, 1259, 1249, 1244, 1171, 1163, 1159, 1145, 1141, 1138, 1133, 1123, 1109, 1084, 1080, 1075, 1056, 1046, 1042, 1041, 962, 955, 942, 935, 854, 597, 574, 570, 563, 534, 498, 453, 442, 403, 402, 376, 367, 350, 337, 322, 312, 294, 282, 277, 270, 263, 257, 248, 246, 235, 229, 216, 193, 188, 172, 158, 143, 138, 124, 116, 108, 103, 94, 81, 76, 47, 36, 27]}, "positions_Å": "O56 9.29 3.03 14.66; O63 8.36 5.74 15.20; O66 6.45 4.21 15.30; O68 7.44 2.12 16.61; Ta72 8.26 3.84 16.04; O82 9.98 4.51 16.84; Mo103 9.40 3.47 18.60; C104 11.30 1.85 16.74; N105 10.49 1.99 17.95; C106 10.64 0.80 18.78; H107 10.86 1.09 16.08; H108 12.30 1.51 17.01; H109 11.38 2.79 16.21; H110 10.02 0.85 19.67; H111 11.69 0.68 19.09; H112 10.37 -0.09 18.20; C113 11.45 5.74 18.88; N114 10.70 4.64 19.47; C115 11.49 4.01 20.52; H116 10.81 6.41 18.31; H117 12.25 5.38 18.22; H118 11.92 6.33 19.68; H119 11.68 4.71 21.34; H120 10.99 3.13 20.92; H121 12.47 3.69 20.12; C122 7.50 1.69 20.00; N123 8.44 2.79 20.13; C124 8.36 3.40 21.45; H125 6.48 2.01 20.24; H126 7.51 1.27 19.00; H127 7.76 0.89 20.71; H128 7.34 3.72 21.67; H129 9.02 4.26 21.51; H130 8.64 2.67 22.23; C131 7.88 6.16 18.20; N132 7.67 4.73 17.98; C133 6.34 4.37 18.46; H134 7.85 6.40 19.27; H135 7.08 6.73 17.70; H136 8.82 6.49 17.78; H137 6.13 3.31 18.28; H138 5.58 4.95 17.91; H139 6.23 4.58 19.53"}, "reactions": [{"sort": "exchange of its NMe₂ with the face's O–H", "equation": "O–H* + Mo(NMe₂)₄ → O–Mo(NMe₂)₃* + HNMe₂", "reacting_bonds": {"where_the_path's_search_began": "at an OH bonded to one Ta, with that group's own hydrogen", "bonds_to_form": ["H99–N114", "Mo103–O82"], "bonds_to_break": ["O82–H99"], "bonds_free_to_break_or_stay": ["Mo103–N114"]}, "outcome": "No barrier was found along this path. DFT followed it downhill to the reacted state. It starts 0.19 eV below the reactants apart, with the gas's nearest atom 2.1 Å from one of the surface's.", "values": [{"quantity": "reaction energy with all the products on the surface, from the reactants apart", "eV": {"r²SCAN+rVV10": -2.08, "HSE06-D3(BJ)": -2.12, "optB88-vdW": -2.16, "rev-vdW-DF2": -1.82}, "agreement": "The slab's 4 methods with dispersion agree on the sign, and span 0.34 eV, or 16% of r²SCAN+rVV10's value."}, {"quantity": "reaction energy with the by-product in the gas, from the reactants apart", "eV": {"r²SCAN+rVV10": -1.28, "HSE06-D3(BJ)": -1.4, "optB88-vdW": -1.34, "rev-vdW-DF2": -1.12}, "agreement": "The slab's 4 methods with dispersion agree on the sign, and span 0.28 eV, or 22% of r²SCAN+rVV10's value."}, {"quantity": "desorption energy of the by-product, which includes the surface's relaxation afterwards, with no barrier searched for", "eV": {"r²SCAN+rVV10": 0.81, "HSE06-D3(BJ)": 0.72, "optB88-vdW": 0.82, "rev-vdW-DF2": 0.7}, "agreement": "The slab's 4 methods with dispersion agree on the sign, and span 0.12 eV, or 15% of r²SCAN+rVV10's value."}], "states": [{"state": "the path's start", "is": "no minimum, but the point from which DFT's free relaxation began, as the potential's search placed it", "energy_eV": -0.19, "lengths_Å": {"H99–N114": 2.12, "Mo103–O82": 4.02, "O82–H99": 0.98, "Mo103–N114": 1.99}}, {"state": "the path's end", "is": "a minimum", "energy_eV": -2.08, "lengths_Å": {"H99–N114": 1.02, "Mo103–O82": 2.17, "O82–H99": 2.32, "Mo103–N114": 2.21}, "bonded_neighbours_Å": {"O82": "Ta72 1.78, Mo103 2.17", "H99": "N114 1.02", "Mo103": "N105 1.92, N123 1.95, N132 1.96, N114 2.21, O82 2.17", "N114": "H99 1.02, C115 1.48, C113 1.48, Mo103 2.21"}, "bader_charges_e": {"O82": -1.14, "H99": 0.4, "Mo103": 1.94, "N114": -1.08}, "gap_eV": {"r²SCAN+rVV10": 0.74, "HSE06-D3(BJ)": 1.82}, "dipole_e_Å": 0.77}, {"state": "the surface after the step", "is": "a minimum", "lengths_Å": {"Mo103–O82": 1.96}, "bonded_neighbours_Å": {"O82": "Ta72 1.84, Mo103 1.96", "Mo103": "N123 1.90, N105 1.92, N132 1.93, O82 1.96"}, "bader_charges_e": {"O82": -1.16, "Mo103": 1.93}, "gap_eV": {"r²SCAN+rVV10": 0.75, "HSE06-D3(BJ)": 1.83}, "band_edges_from_the_vacuum_eV": {"r²SCAN+rVV10": {"highest_filled": -3.01, "lowest_empty": -2.26}, "HSE06-D3(BJ)": {"highest_filled": -3.86, "lowest_empty": -2.04}}, "dipole_e_Å": 0.8}, {"state": "the leaving gas", "is": "a molecule of C₂H₇N", "lengths_Å": {"H99–N114": 1.01}, "bonded_neighbours_Å": {"H99": "N114 1.01", "N114": "H99 1.01, C115 1.45, C113 1.45"}, "bader_charges_e": {"H99": 0.34, "N114": -1.03}, "homo_lumo_gap_eV": {"r²SCAN+rVV10": 5.15, "HSE06-D3(BJ)": 5.61}}], "positions_Å": {"the surface after the step": "Ta72 8.01 3.78 15.87; O82 8.49 4.27 17.58; Mo103 7.46 5.05 19.05; C104 8.20 7.79 18.27; N105 7.15 6.93 18.78; C106 5.97 7.68 19.19; H107 8.43 8.61 18.96; H108 7.92 8.21 17.30; H109 9.11 7.22 18.09; H110 5.24 7.01 19.65; H111 5.48 8.14 18.32; H112 6.23 8.46 19.91; C122 4.67 4.76 17.99; N123 5.72 4.29 18.89; C124 5.39 3.00 19.47; H125 3.74 4.91 18.55; H126 4.94 5.71 17.53; H127 4.47 4.04 17.19; H128 4.50 3.09 20.11; H129 6.22 2.63 20.07; H130 5.17 2.26 18.69; C131 7.39 4.63 22.08; N132 8.13 4.80 20.84; C133 9.50 5.22 21.07; H134 6.36 4.36 21.86; H135 7.38 5.55 22.68; H136 7.83 3.84 22.69; H137 10.00 5.42 20.11; H138 10.08 4.43 21.57; H139 9.56 6.13 21.69"}}], "other_sorts_that_were_searched": [{"sort": "scission of its Mo–NMe₂ bond", "equation": "Mo(NMe₂)₄ → Mo(NMe₂)₃* + NMe₂*", "outcome": "In DFT its product fell back, with no barrier."}], "rates": {"about": "Rates are by transition-state theory, from each named method's energies on r²SCAN+rVV10's structures, with a value for each temperature. The spread is the range of the methods' logarithms. rev-vdW-DF2 and optB88-vdW are close kin, so their agreement shows little. Gases are ideal, with their translation, rigid rotation, symmetry number and spin. Calculated vibrations are r²SCAN+rVV10's harmonic ones, of the whole molecule and of the surface's light atoms that it engages. A small imaginary one counts as real, and any under 50 cm⁻¹ is raised to that. Every site is taken to cover 0.2 nm², to match the calculated one, to ignore its neighbours and to trap each molecule that strikes it while it's empty. Desorption follows from that by detailed balance. “At once” marks a constant over kT/h, about 10¹³ s⁻¹, where this theory fails and no spread is given. A reaction's rate is how fast an unreacted site is converted for good, if that were its only reaction. A product can fall back until its by-product leaves, or until a further step uses it up, which is assumed to take a second. Only the time that a site spends unreacted is counted, so a rate can exceed that step's. The rate includes the wait for a molecule, so it can't exceed the collisions, and methods that all reach that limit may still differ on the barrier. Tunnelling, other conformers and a weakly bound molecule's free gliding are left out, so the spread isn't the whole error. These are single steps on an ideal face, and not rates of growth.", "celsius": [150, 250, 350, 450], "gas_pressure_Pa": 10, "log10_collisions_with_a_site_per_second": [4.2, 4.1, 4.1, 4.1], "the_whole_molecule": {"vibrations": "calculated", "entropy_of_adsorption_J_per_mol_K_at_250_C_and_1_bar": -272, "desorption": {"log10_prefactor_per_second_at_250_C": 22.1, "arrhenius_activation_energy_eV_at_250_C": {"r²SCAN+rVV10": 1.95, "rev-vdW-DF2": 1.75, "optB88-vdW": 2.13, "HSE06-D3(BJ)": 1.65, "ωB97M-V": 1.65}, "log10_rate_constant_per_second": {"r²SCAN+rVV10": [-1.1, 3.4, 6.4, 8.5], "rev-vdW-DF2": [1.3, 5.3, 8.0, 9.9], "optB88-vdW": [-3.3, 1.6, 4.9, 7.2], "HSE06-D3(BJ)": [2.4, 6.2, 8.7, 10.6], "ωB97M-V": [2.5, 6.2, 8.8, 10.6], "spread": [5.8, 4.6, 3.9, 3.4]}}, "log10_share_of_sites_taken_if_it_did_not_react": {"r²SCAN+rVV10": [0.0, -0.1, -2.3, -4.4], "rev-vdW-DF2": [0.0, -1.2, -3.9, -5.8], "optB88-vdW": [0.0, 0.0, -0.8, -3.2], "HSE06-D3(BJ)": [0.0, -2.0, -4.6, -6.5], "ωB97M-V": [0.0, -2.1, -4.7, -6.5], "spread": [0.0, 2.1, 3.9, 3.3]}}, "reactions": [{"equation": "O–H* + Mo(NMe₂)₄ → O–Mo(NMe₂)₃* + HNMe₂", "note": "No barrier was found on the path to its product, so its rate is an upper limit.", "vibrations": "calculated", "desorption_of_its_by_product": {"log10_prefactor_per_second_at_250_C": 17.7, "arrhenius_activation_energy_eV_at_250_C": {"r²SCAN+rVV10": 0.66, "rev-vdW-DF2": 0.55, "optB88-vdW": 0.67, "HSE06-D3(BJ)": 0.58}, "log10_rate_constant_per_second": {"r²SCAN+rVV10": [9.8, 11.3, 12.4, 13.1], "rev-vdW-DF2": [11.1, 12.4, "at once", "at once"], "optB88-vdW": [9.7, 11.2, 12.2, 13.0], "HSE06-D3(BJ)": [10.8, 12.1, 13.0, "at once"], "spread": [1.4, 1.2, null, null]}}, "log10_chance_that_a_colliding_molecule_reacts_before_it_leaves": {"r²SCAN+rVV10": [0.0, 0.0, 0.0, 0.0], "rev-vdW-DF2": [0.0, 0.0, 0.0, 0.0], "optB88-vdW": [0.0, 0.0, 0.0, 0.0], "HSE06-D3(BJ)": [0.0, 0.0, 0.0, 0.0], "spread": [0.0, 0.0, 0.0, 0.0]}, "log10_rate_per_site_per_second": {"r²SCAN+rVV10": [4.2, 4.1, 4.1, 4.1], "rev-vdW-DF2": [4.2, 4.1, 4.1, 4.1], "optB88-vdW": [4.2, 4.1, 4.1, 4.1], "HSE06-D3(BJ)": [4.2, 4.1, 4.1, 4.1], "spread": [0.0, 0.0, 0.0, 0.0]}}]}, "run_times": ["placing of the adsorbate's starts, by geometry alone: 11 s on 4 vCPUs (AMD EPYC).", "relaxations with a learned potential, and not DFT, 2 runs (139 atoms): 4 to 152 s each on one shared H100.", "anneals by molecular dynamics, and relaxations with a learned potential, and not DFT, 3 runs (129 to 139 atoms): 30 to 69 s each on one shared H100.", "search for poses with the learned potential PET-MAD-S 1.6.0 and D3 (139 atoms): 3,950 s on 16 vCPUs (AMD EPYC).", "r²SCAN+rVV10 relaxation, with the learned potential PET-MAD choosing the steps, 22 runs (102 to 139 atoms): 52 to 1,072 s each on 16 vCPUs (AMD EPYC, Intel Xeon).", "r²SCAN+rVV10 single point, with a search for lower electronic states, 16 runs (102 to 139 atoms): 98 to 2,321 s each on 16 vCPUs (AMD EPYC, Intel Xeon).", "r²SCAN+rVV10 relaxation of a molecule in the DFT code, with the learned potential PET-MAD choosing the steps (37 atoms): 172 s on 16 vCPUs (AMD EPYC).", "r²SCAN+rVV10 single point of a molecule in the DFT code, with a search for lower electronic states (37 atoms): 112 s on 16 vCPUs (AMD EPYC).", "search for the step's paths with the learned potential PET-MAD and D3(BJ), 2 runs (139 atoms): 6,365 to 7,984 s each on 32 vCPUs (AMD EPYC, Intel Xeon).", "first guesses at the step's saddles with the learned potential PET-MAD and D3(BJ), 2 runs (139 atoms): 752 to 753 s each on 16 vCPUs (AMD EPYC).", "searches for saddles and their ends with a learned potential, and not DFT, 6 runs (139 atoms): 50 to 786 s each on one shared H100.", "turning groups about their bonds, with no energies, 2 runs: 2 to 3 s each on 4 vCPUs (AMD EPYC, Intel Xeon).", "checks of the proposed structures with the learned potential PET-MAD and D3(BJ), 2 runs (139 atoms): 449 to 718 s each on 8 vCPUs (AMD EPYC).", "r²SCAN+rVV10 search for saddles and their ends in the DFT code, with the learned potential PET-MAD choosing the steps, 3 runs (139 atoms): 591 to 5,840 s each on 32 vCPUs (AMD EPYC, Intel Xeon).", "r²SCAN+rVV10 relaxation of a molecule in the DFT code, with the learned potential PET-MAD choosing the steps, 2 runs (10 atoms): 21 to 24 s each on 8 vCPUs (AMD EPYC, Intel Xeon).", "r²SCAN+rVV10 single point of a molecule in the DFT code, with a search for lower electronic states, 2 runs (10 atoms): 22 to 25 s each on 8 vCPUs (AMD EPYC, Intel Xeon).", "rev-vdW-DF2 single point of a molecule in the DFT code, with a search for lower electronic states (37 atoms): 73 s on 16 vCPUs (AMD EPYC).", "optB88-vdW single point of a molecule in the DFT code, with a search for lower electronic states (37 atoms): 75 s on 16 vCPUs (AMD EPYC).", "HSE06-D3(BJ) single point of a molecule in the DFT code, with a search for lower electronic states (37 atoms): 13 s on one H200.", "rev-vdW-DF2 single point of a molecule in the DFT code, with a search for lower electronic states, 2 runs (10 atoms): 18 to 21 s each on 8 vCPUs (AMD EPYC, Intel Xeon).", "optB88-vdW single point of a molecule in the DFT code, with a search for lower electronic states, 2 runs (10 atoms): 17 to 21 s each on 8 vCPUs (AMD EPYC, Intel Xeon).", "HSE06-D3(BJ) single point of a molecule in the DFT code, with a search for lower electronic states, 2 runs (10 atoms): 21 to 25 s each on 8 vCPUs (AMD EPYC, Intel Xeon).", "rev-vdW-DF2 single point, with a search for lower electronic states, 4 runs (102 to 139 atoms): 52 to 272 s each on 16 vCPUs (AMD EPYC).", "optB88-vdW single point, with a search for lower electronic states, 4 runs (102 to 139 atoms): 84 to 908 s each on 16 vCPUs (AMD EPYC, Intel Xeon).", "HSE06-D3(BJ) single point, with a search for lower electronic states (102 atoms): 20 s on one H200.", "rev-vdW-DF2 single points on 2 structures in the DFT code, with a search for lower electronic states, 2 runs (139 atoms): 367 to 410 s each on 16 vCPUs (AMD EPYC, Intel Xeon).", "optB88-vdW single points on 2 structures in the DFT code, with a search for lower electronic states, 2 runs (139 atoms): 539 to 615 s each on 16 vCPUs (AMD EPYC, Intel Xeon).", "HSE06-D3(BJ) single points on 2 structures in the DFT code, with a search for lower electronic states, 2 runs (139 atoms): 3,487 to 5,361 s each on 16 vCPUs (Intel Xeon).", "HSE06-D3(BJ) single point, with a search for lower electronic states, 3 runs (129 to 139 atoms): 973 to 1,112 s each on 16 vCPUs (AMD EPYC).", "r²SCAN+rVV10 force constants by finite differences in the DFT code, 16 runs (37 to 139 atoms): 172 to 2,406 s each on 16 vCPUs (AMD EPYC, Intel Xeon).", "ωB97M-V single point, with a search for lower electronic states (102 atoms): 54 s on one H200.", "ωB97M-V single point of a molecule in the DFT code, with a search for lower electronic states (37 atoms): 26 s on one H200.", "ωB97M-V single point, with a search for lower electronic states (139 atoms): 3,002 s on 16 vCPUs (AMD EPYC).", "r²SCAN+rVV10 force constants by finite differences in the DFT code (10 atoms): 211 s on 8 vCPUs (AMD EPYC)."]}